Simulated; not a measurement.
{"formula": "Pd8Si2Bi", "space_group": "C2/m", "property": "orbital make-up of the electronic states", "method": {"name": "r²SCAN, with Löwdin's projections of the states", "program": "our DFT code", "known_error": "In our tests on 61 crystals, our DFT code and VASP agreed within 0.05 eV on a centre and 1 point on a share nine times in ten, but another choice of orbitals often changes a share by 10 to 60% of itself, and typically moves a centre by 0.1 eV, or by 0.3 for an early metal's d and 0.7 for a metal's p."}, "notes": ["Our DFT code projects the states on free atoms' orbitals, made orthogonal by Löwdin's method, and our own script averages over energy, so counts and shares are approximate.", "A shell's centre is the mean energy of the middle 80% of its filled states, over all its element's atoms, and its marks are the means around their 10% and 90% points. Its count includes its share of the bonds, so a formally empty shell has one too.", "Energies are from the Fermi level, and states are counted down to −12 eV, or −17 for Si 3p, Bi 6s and Bi 6p. A shell may have gaps between its marks, so its centre is a mean and needn't be a level. Weight in a distant band can pull a mark far out, and the centre too.", "Densities of states are of both spins, and are converged to about 5%, except beside narrow peaks and in dips. Those at the Fermi level are averaged over about 0.1 eV, so beside a steep edge they take in its tail.", "The rest of the states lies in shells that aren't named, such as most elements' outer s, or in no orbital, as between the atoms. Most metals' empty p shells aren't projected on, so their neighbours' counts and shares take in part of that weight.", "These states are calculated without spin–orbit coupling, which would split Bi 6p."], "structure": {"cell": {"a": 15.117, "b": 3.837, "c": 6.382, "beta": 111.19}, "sites": [["Pd", "4i", 0.0969, 0, 0.4781], ["Pd", "4i", 0.1791, 0, 0.952], ["Pd", "4i", 0.2989, 0, 0.6829], ["Pd", "4i", 0.46, 0, 0.2647], ["Si", "4i", 0.3084, 0, 0.3093], ["Bi", "2a", 0, 0, 0]], "relaxed_in": "r²SCAN", "starting_structure": "a calculated one from the Alexandria database"}, "values": {"filled_shells": {"Pd 4d": {"electrons_per_atom": 9.3, "centre_eV": -3.13, "lower_mark_eV": -5.3, "upper_mark_eV": -1.3}, "Si 3p": {"electrons_per_atom": 2.6, "centre_eV": -4.7, "lower_mark_eV": -6.3, "upper_mark_eV": -1.0}, "Bi 6s": {"electrons_per_atom": 1.7, "centre_eV": -11.42, "lower_mark_eV": -12.3, "upper_mark_eV": -4.1}, "Bi 6p": {"electrons_per_atom": 3.1, "centre_eV": -3.84, "lower_mark_eV": -5.9, "upper_mark_eV": -0.7}}, "states_at_the_fermi_level_per_eV_per_atom": 0.38, "mean_states_per_eV_per_atom_in_ranges_from_the_fermi_level": {"−1.5 to 0 eV": 0.74, "−0.3 to 0 eV": 0.41, "0 to 0.3 eV": 0.36, "0 to 1.5 eV": 0.3}, "shares_at_the_fermi_level_percent": {"Pd 4d": 50, "Si 3p": 18, "Bi 6p": 11, "Bi 6s": 2, "the rest": 19}, "states_at_the_fermi_level_per_eV_per_atom_of_its_element": {"Pd 4d": 0.26, "Si 3p": 0.37, "Bi 6s": 0.078, "Bi 6p": 0.47}}, "ground_state": {"method": "r²SCAN", "program": "our DFT code", "energy_above_hull_meV_per_atom": 13, "magnetic_order": "none"}, "notes_on_the_results": {"notes": ["Within 1.5 eV of the Fermi level the density of states, per eV and atom and averaged over about 0.1 eV, is highest (1.74) at −1.40 eV. Within 1.5 eV of the Fermi level it is lowest (0.26) at +0.55 eV."]}, "run_times": {"this_property": ["Our DFT code, r²SCAN single point with density of states (11 atoms, 600 k-points, 3,564-point k-mesh for the density of states): 79 s on 16 vCPUs (AMD EPYC)."]}}